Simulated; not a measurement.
{"formula": "CaCoGa3", "space_group": "I4mm", "property": "electric field gradients and quadrupole couplings", "method": {"name": "r²SCAN", "program": "dft", "known_error": "In our tests on 74 crystals, none a known magnet or with a U, 83 quadrupole couplings lay typically 10% from the measured ones, but small ones can be far off, and in four salts with nearly degenerate d orbitals Fe's Mössbauer splittings were mostly 1.6 to 3 times too large."}, "notes": ["The gradients are for atoms at rest. Vzz is the tensor's principal value of largest size. A coupling is the size of eQVzz/h, for the isotope's tabulated quadrupole moment Q (Stone, IAEA, INDC(NDS)-0833, 2021). A site's number counts its element's sites in the structure's order.", "The gradients are those of the magnetic state, whose order, uneven filling of the orbitals or slight distortion can give a site a gradient or an asymmetry that the structure's symmetry forbids. Where it makes a site's atoms differ, the largest is given. An NQR line leaves out the hyperfine field of that order, which would split it.", "The remaining notes are on the crystal's structure and ground state.", "r²SCAN puts the magnetic metals Cr, Fe and Co too low in energy beside many of their compounds, so one that has been made can seem unstable, most of all where that element is among its competing phases."], "caution": "Some of these results are doubtful; see the notes after them.", "structure": {"cell": {"a": 4.196, "c": 10.244}, "sites": [["Ca", "2a", 0, 0, 0], ["Co", "2a", 0, 0, 0.3681], ["Ga", "2a", 0, 0, 0.5941], ["Ga", "4b", 0, 0.5, 0.2607]], "relaxed_in": "r²SCAN", "starting_structure": "a calculated one from the Alexandria database"}, "values": {"sites": {"Ca": {"Vzz_1e21_V_per_m2": 1.69, "asymmetry": 0.07, "isotope": "43Ca", "quadrupole_coupling_size_MHz": 1.66, "highest_NQR_line_MHz": 0.356}, "Co": {"Vzz_1e21_V_per_m2": 2.56, "asymmetry": 0.15, "isotope": "59Co", "quadrupole_coupling_size_MHz": 26.0, "highest_NQR_line_MHz": 5.56}, "Ga1": {"Vzz_1e21_V_per_m2": -4.75, "asymmetry": 0.03, "Vzz_axis": "along c (towards a neighbouring Co)", "isotope": "69Ga", "quadrupole_coupling_size_MHz": 19.6, "highest_NQR_line_MHz": 9.82}, "Ga2": {"Vzz_1e21_V_per_m2": 7.25, "asymmetry": 0.55, "Vzz_axis": "at right angles to c", "isotope": "69Ga", "quadrupole_coupling_size_MHz": 30.0, "highest_NQR_line_MHz": 15.7}}}, "ground_state": {"method": "r²SCAN", "program": "dft", "energy_above_hull_meV_per_atom": 132, "magnetic_order": "antiferromagnetic"}, "notes_on_the_results": {"notes": ["By Löwdin's projections, Ga1's p orbital along the axis of Vzz holds 0.77 electrons, and the two across it 0.75 each on average; Ga2's p orbital along the axis of Vzz holds 0.63 electrons, and the two across it 0.79 each on average. These counts move charge from anions to cations, so they compare only between sites with like neighbours, and to about 0.03 electron. In our tests an imbalance of under 0.2 electron followed the gradient poorly.", "At Ca and Co, a coarser mesh of k-points may change the gradient by up to a quarter, or by 0.04 × 10²¹ V/m² where it is small.", "The remaining notes are on the crystal's structure and ground state.", "DFT often gives a metal weak moments that the real one lacks, so this one's may not be real."]}, "run_times": {"this_property": ["r²SCAN single point with electric field gradients, 2 runs (10 atoms, spin-polarised): 2.9 min (1,024 k-points) and 5.6 min (2,352 k-points) on 16 vCPUs (Intel Xeon).", "r²SCAN single point (10 atoms, 576 k-points, spin-polarised): 2.2 min on 16 vCPUs (Intel Xeon).", "Together these used 2.8 vCPU-hours."]}}